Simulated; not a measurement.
{"step": "AlI4* → AlI3* + I*", "face": "θ-CuAl₂(001)", "about": "Part of a network of reactions for the thermal atomic layer deposition of CuAl2 on itself. The slab was cut from the crystal at rev-vdW-DF2's lattice (a = 6.044, c = 4.870 Å), and is 7.1 Å thick, with its lowest 55% of atoms held and Al outermost. In rev-vdW-DF2 it had the lowest surface energy of 29 endings of 9 low-index faces that aren't polar, each in its smallest cell, at chemical potentials midway between those of the film's equilibria with its two neighbouring solids. In rev-vdW-DF2's tests of this slab with Cl, CO and an adatom, a finer k-mesh than the energies' moved an energy of adsorption by up to 0.07 eV (5.8%), a wider cell (where the site was the same) by 0.02 eV (1.8%), and more held layers by 0.10 eV (8.0%), where the percentages are of those energies' mean size. The film is taken to be this form of the crystal, though it may grow in another, or be amorphous.", "method": "Plane-wave PAW DFT in our DFT code. rev-vdW-DF2 made the structures and vibrations, from starts that learned potentials proposed, and r²SCAN+rVV10, optB88-vdW and RPBE are single points on those structures. optB88-vdW is close kin to rev-vdW-DF2, so their agreement shows little, and RPBE has no dispersion, so it binds large fragments too weakly. A star marks what is adsorbed. Each fragment is alone in its cell on a clean face, where a film that grows is crowded and rough. Energies are electronic, with no zero-point energy unless they say so. The slab is Al64Cu24, with its lowest 48 atoms held, in a cell of 1.46 nm² by 25 Å, with a dipole correction. Its k-mesh is 3×3 for structures and 3×3 for energies, which are extrapolated from a Gaussian smearing of 0.2 eV. Each energy had a search for lower electronic states. rev-vdW-DF2's also tested for a magnet, and the other methods have spin only where it found one. Wavenumbers are with the slab held still, so by the reduced mass the stretch of a bond to one of its atoms is too low, by up to about half where that atom is much the lighter. Reactants and products are each at their lowest found, and apart, from runs that aren't among those timed here. For a metal complex that any cycle doses, a whole silane, H2, O2, O3 and N2O, that is only among the forms in which it lands from the gas. Atoms count as bonded within 1.22 times the sum of their covalent radii plus 0.1 Å, and hollows of different stacking aren't told apart.", "search": "The learned potential PET-MAD began 18 scans and 40 guesses with the bonds half made, and refined the lowest, which it also tried at 24 other places. Another learned potential climbed from 32 copies of the lowest tops. DFT tried 3 of the lowest paths, and a lower one may exist. Moves between sites and conformers are taken to be faster than the step. One calculator jumped between all these structures, which is the likely cause of any warning on its trajectory's energy.", "known_errors": ["Against 15 barriers of small molecules on Ru, Rh, Ir and NiAl, derived from measurements (three are those of functionals that match molecular beams, one of them RPBE), the mean absolute error was 0.41 eV (46% of the mean size) in rev-vdW-DF2, 0.50 (55%) in r²SCAN+rVV10, 0.35 (39%) in optB88-vdW and 0.16 (18%) in RPBE. On average rev-vdW-DF2 put the 7 from the gas 0.56 eV (77%) too low, the 5 splittings on the surface 0.29 eV (31%) too low and the 3 recombinations 0.28 eV (22%) too high. In rev-vdW-DF2, 29 differences between them of over 0.2 eV (0.87 on average) were 58% off, and 86% had the right sign. So rev-vdW-DF2 missed our pass mark (0.2 eV and 25%, with differences under 50% off and 85% right in sign). RPBE met it. Trends between faces are barely tested. No measured case had a halogen, a precursor or a large ligand, or was on Mo or a silicide.", "In all 26 whole reactions that were checked against tabulated enthalpies (of metal halides, carbonyls and RuO₄), all four methods put the way from the gaseous precursor to the film too far uphill, by a mean 1.6 to 1.9 eV a molecule (47% to 57% of the mean size). Their spread doesn't show this error, and how it's shared among the steps is unknown.", "A random 162 steps were searched again on PET-MAD alone, about three times as hard and from another seed. In rev-vdW-DF2 its top was over 0.1 eV lower (about 14% of a typical barrier) in 24, and that much higher in 11. Only 10 of the lower ones were converged saddles that lead to the products, and those were at most 0.5 eV lower.", "As a test of the program alone, VASP made r²SCAN+rVV10 single points on the same structures for 1099 steps of smaller fragments without spin. Its barriers differed from our DFT code's by a mean 0.004 eV (0.6% of their mean size), and by at most 0.03."], "outcome": "The top is a saddle that was converged on DFT's forces, with a negative curvature along its mode. DFT relaxations from its two sides gave the structures before and after it. Those could stop at 0.05 eV/Å, so either may be a shelf and no true minimum.", "top_above_the_reactants_eV": {"rev-vdW-DF2": 0.12, "r²SCAN+rVV10": 0.1, "optB88-vdW": 0.1, "RPBE": 0.08, "range": "0.04 eV, of values near zero (0.02 eV without RPBE)"}, "reaction_energy_eV": {"rev-vdW-DF2": -0.03, "r²SCAN+rVV10": -0.32, "optB88-vdW": -0.01, "RPBE": -0.31, "range": "0.31 eV, 185% of their mean size (0.31 eV without RPBE)", "signs": "too near zero to tell"}, "rates": {"about": "By transition-state theory, at kT/h over the highest in free energy of the top and the two sides, with no tunnelling, diffusion or count of equivalent paths. Where two fragments meet, a constant is per site, and is to be multiplied by both coverages. The adsorbate's atoms vibrate harmonically on a rigid slab, with imaginary modes and those under 50 cm⁻¹ raised to that, which understates the entropy of what is loosely bound.", "°C": [200, 300, 400], "forward": {"rev-vdW-DF2_zero_point_change_to_the_top_eV": 0.01, "rev-vdW-DF2_prefactor_over_the_top_at_300_°C_per_s": "9.7e+11", "log10_rate_constant_per_s": {"rev-vdW-DF2": [10.7, 10.9, 11.1], "r²SCAN+rVV10": [10.9, 11.1, 11.2], "optB88-vdW": [10.9, 11.1, 11.2], "RPBE": [11.1, 11.3, 11.4], "range": [0.4, 0.4, 0.3], "range_without_RPBE": [0.2, 0.2, 0.1]}}, "backward": {"rev-vdW-DF2_zero_point_change_to_the_top_eV": -0.01, "rev-vdW-DF2_prefactor_over_the_top_at_300_°C_per_s": "2.9e+12", "log10_rate_constant_per_s": {"rev-vdW-DF2": [11.0, 11.3, 11.5], "r²SCAN+rVV10": [8.1, 8.9, 9.4], "optB88-vdW": [11.4, 11.6, 11.7], "RPBE": [8.5, 9.2, 9.7], "range": [3.3, 2.7, 2.3], "range_without_RPBE": [3.3, 2.7, 2.3]}}}, "in_rev-vdW-DF2": {"apart": {"AlI4*": "Al to 1 Al; I to 1 Al (×4)", "AlI3*": "Al to 1 Al; I to 1 Al (×2)", "I*": "I to 2 Al"}, "along_the_path": {"before": {"eV_against_the_top_on_the_structures_mesh": -0.12, "parting_Al1–I5_Å": 2.85, "bonded": "Al to 1 Al; I to 1 Al (×4)"}, "top": {"eV_against_the_top_on_the_structures_mesh": 0.0, "parting_Al1–I5_Å": 4.06, "bonded": "Al to 1 Al; I to 1 Al (×4)"}, "after": {"eV_against_the_top_on_the_structures_mesh": -0.01, "parting_Al1–I5_Å": 4.65, "bonded": "Al to 1 Al; I to 1 Al (×3); I to 2 Al"}}, "at_the_top": {"bonds_to_the_slab_Å": {"Al1–Al(s)": [2.49], "I2–Al(s)": [2.87], "I3–Al(s)": [2.88], "I4–Al(s)": [3.0], "I5–Al(s)": [2.69]}, "own_bonds_Å": {"Al1–I2": 2.8, "Al1–I3": 2.7, "Al1–I4": 2.72}, "bader_charge_e": -1.84, "bader_charges_e": {"Al1": 0.91, "I2": -0.68, "I3": -0.71, "I4": -0.68, "I5": -0.69}, "work_function_eV": {"clean": 4.06, "with_it": 4.55}, "largest_move_of_a_slab_atom_Å": 0.43, "wavenumbers_cm-1": "11i 22 23 32 36 41 51 54 61 66 90 105 211 225 299", "structure_Å": "Al1 0.00 0.00 2.44; I2 0.77 -2.61 3.12; I3 -2.64 0.00 3.01; I4 0.57 2.57 3.11; I5 4.05 0.19 2.71; Al(s) 0.16 -0.36 -0.03; Al(s) 1.00 -3.27 0.33; Al(s) -2.94 0.61 0.21; Al(s) 1.16 2.52 0.17; Al(s) 3.08 0.63 0.24"}}, "run_times": ["a search for a fragment's poses with the learned potential PET-MAD (93 atoms): 524 s on 16 vCPUs (AMD EPYC).", "a search for a step's saddles with the learned potential PET-MAD (93 atoms): 445 s on 16 vCPUs (AMD EPYC).", "rev-vdW-DF2 search for a saddle and its ends in our DFT code, with the learned potential PET-MAD choosing the steps, 2 runs (93 atoms): 562 to 2,298 s each on 16 vCPUs (AMD EPYC).", "rev-vdW-DF2 relaxation of a slab in our DFT code (88 atoms): 45 s on 16 vCPUs (AMD EPYC).", "rev-vdW-DF2 single point on a slab in our DFT code, with a search for lower electronic states, 3 runs (88 to 93 atoms): 29 to 250 s each on 16 vCPUs (AMD EPYC).", "r²SCAN+rVV10 single point on a slab in our DFT code, with a search for lower electronic states, 2 runs (88 to 93 atoms): 112 to 187 s each on 16 vCPUs (AMD EPYC).", "optB88-vdW single point on a slab in our DFT code, with a search for lower electronic states, 2 runs (88 to 93 atoms): 32 to 75 s each on 16 vCPUs (AMD EPYC).", "RPBE single point on a slab in our DFT code, with a search for lower electronic states, 2 runs (88 to 93 atoms): 34 to 44 s each on 16 vCPUs (AMD EPYC).", "searches for saddles and their ends with a learned potential, and not DFT (93 atoms): 19 s on one shared H100.", "rev-vdW-DF2 force constants of an adsorbate by finite differences in our DFT code (93 atoms): 1,057 s on 16 vCPUs (AMD EPYC)."]}